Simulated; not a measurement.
{"formula": "MgZnSeS", "space_group": "P3m1", "property": "phonon spectrum", "method": {"name": "harmonic phonons by finite displacements in r²SCAN", "program": "The DFT code for the forces and phonopy 4.13 for the interpolation, with our own scripts for the force constants and sums", "known_error": "In our tests of r²SCAN on insulators without moments, the highest optical frequency at Γ, without any longitudinal shift, was typically 1.3% from the measured one (91 crystals) and the entropy at 298 K 1.2% (62), with nine in ten within about 6 and 4%, but one soft polar mode was 30% too low."}, "notes": ["The force constants are from frozen waves at 13 distinct wavevectors, on a superlattice that is at least 16 Å across.", "The LO–TO splitting is from Born charges and ε∞ found by perturbation theory with r²SCAN.", "The optical frequencies at Γ are without the shift of the longitudinal modes.", "The sums over the modes are given whether or not the crystal survives to each temperature, and leave out anharmonicity and thermal expansion.", "An instability between the calculated wavevectors could be missed, as could a weak one to a uniform strain.", "The Debye temperature is that of a Debye spectrum with the same mean frequency, and can lie far from the usual one, which rests on the sound waves.", "The dispersion's lines are in the reciprocal axes of the conventional cell, and run from Γ up to the wave that doubles the primitive cell. A point with * is interpolated, which is least sure for the lowest branches, and can make a real mode imaginary. At ζ = 0 the longitudinal modes have their shift for that direction.", "The remaining notes are on the crystal's structure and ground state.", "The gap in r²SCAN is typically 20 to 30% too narrow, by our tests."], "structure": {"cell": {"a": 4.017, "c": 6.525}, "sites": [["Mg", "1a", 0, 0, 0], ["Zn", "1b", "1/3", "2/3", 0.4746], ["Se", "1a", 0, 0, 0.6025], ["S", "1b", "1/3", "2/3", 0.116]], "relaxed_in": "r²SCAN", "starting_structure": "a calculated one, made by putting other elements into a structure from the Materials Project or the Crystallography Open Database and relaxing it with the learned potential PET-OMat"}, "values": {"has_imaginary_modes": false, "highest_frequency_cm-1": 389, "optical_frequencies_at_gamma_cm-1": [73, 73, 186, 195, 195, 274, 293, 349, 349], "highest_longitudinal_frequency_at_gamma_cm-1": 389, "frequencies_at_zone_boundary_cm-1": {"A": [39, 39, 71, 71, 109, 153, 194, 194, 280, 348, 348, 365], "M": [60, 90, 108, 113, 179, 198, 198, 223, 273, 315, 344, 347], "L": [67, 76, 81, 112, 190, 197, 201, 242, 273, 315, 346, 347]}, "dispersion_cm-1": {"(ζ, 0, 0)": {"ζ = 0": [0, 0, 0, 73, 73, 186, 195, 218, 274, 293, 349, 389], "ζ = 1/8*": [28, 28, 58, 80, 105, 182, 195, 219, 270, 293, 348, 389], "ζ = 1/4": [49, 55, 95, 98, 148, 185, 195, 218, 265, 293, 347, 383], "ζ = 3/8*": [58, 79, 106, 113, 165, 197, 207, 214, 268, 299, 347, 364], "ζ = 1/2": [60, 90, 108, 113, 179, 198, 198, 223, 273, 315, 344, 347]}, "(ζ, ζ, 0)": {"ζ = 0": [0, 0, 0, 73, 73, 186, 195, 218, 274, 293, 349, 389], "ζ = 1/6*": [62, 66, 101, 114, 149, 189, 199, 214, 264, 293, 350, 375], "ζ = 1/4": [84, 87, 111, 145, 163, 194, 209, 214, 266, 301, 346, 355], "ζ = 1/3*": [90, 98, 110, 161, 175, 181, 212, 221, 265, 312, 325, 355], "ζ = 1/2": [60, 90, 108, 113, 179, 198, 198, 223, 273, 315, 344, 347]}, "(0, 0, ζ)": {"ζ = 0": [0, 0, 0, 73, 73, 191, 195, 195, 277, 349, 349, 365], "ζ = 1/8*": [14, 14, 34, 73, 73, 188, 195, 195, 277, 349, 349, 365], "ζ = 1/4": [27, 27, 67, 72, 72, 177, 194, 194, 278, 348, 348, 365], "ζ = 3/8*": [36, 36, 71, 71, 95, 163, 194, 194, 279, 348, 348, 365], "ζ = 1/2": [39, 39, 71, 71, 109, 153, 194, 194, 280, 348, 348, 365]}}, "density_of_states": {"bin_width_cm-1": 20, "percent_of_modes": [0, 1, 3, 11, 9, 6, 3, 4, 5, 11, 10, 3, 0, 8, 1, 6, 2, 11, 4, 1]}, "mean_frequency_cm-1": 200, "mean_frequency_by_element_cm-1": {"Mg": 256, "Zn": 144, "Se": 152, "S": 248}, "debye_temperature_of_the_mean_frequency_K": 384, "widest_gap_cm-1": 19, "branch_groups": [{"branches": 8, "range_cm-1": [0, 244], "kinetic_energy_percent": {"Se": 36, "Zn": 35, "S": 15, "Mg": 14}}, {"branches": 1, "range_cm-1": [263, 280], "kinetic_energy_percent": {"S": 37, "Mg": 35, "Zn": 18}}, {"branches": 3, "range_cm-1": [292, 389], "kinetic_energy_percent": {"Mg": 50, "S": 47}}], "zero_point_energy_meV_per_atom": 37.2, "vibrational_free_energy_meV_per_atom": {"50 K": 37, "100 K": 33, "200 K": 16, "298 K": -11, "600 K": -136, "1000 K": -361}, "vibrational_entropy_J_per_K_mol_atoms": {"50 K": 3.4, "100 K": 10.1, "200 K": 22.2, "298 K": 30.9, "600 K": 47.4, "1000 K": 60.0}, "isochoric_heat_capacity_J_per_K_mol_atoms": {"50 K": 6.3, "100 K": 13.7, "200 K": 20.5, "298 K": 22.7, "600 K": 24.4, "1000 K": 24.7}, "isochoric_specific_heat_at_298_K_J_per_g_K": 0.453, "mean_on_site_force_constant_N_per_m": {"Mg": 109, "Zn": 99, "Se": 128, "S": 135}, "rms_displacement_along_one_axis_at_298_K_Å": {"Mg": 0.114, "Zn": 0.114, "Se": 0.101, "S": 0.104}, "rms_displacement_along_one_axis_at_0_K_Å": {"Mg": 0.06, "Zn": 0.049, "Se": 0.043, "S": 0.053}, "rms_displacement_by_axis_at_298_K_Å": {"Mg": {"c": 0.119, "perpendicular to c": 0.111}, "Zn": {"c": 0.114, "perpendicular to c": 0.114}, "Se": {"c": 0.103, "perpendicular to c": 0.1}, "S": {"c": 0.103, "perpendicular to c": 0.104}}}, "ground_state": {"method": "r²SCAN", "program": "dft", "energy_above_hull_meV_per_atom": 24, "magnetic_order": "none"}, "notes_on_the_results": {"notes": ["The zone's boundary is listed only where a wave doubles the cell. The softest mode there has 49% of its kinetic energy on Se and 45% on Zn, and moves the atoms mostly perpendicular to c."]}, "run_times": {"this_property": ["r²SCAN single point, 99 runs: from 12 s (4 atoms, 192 k-points) to 56 s (16 atoms, 48 k-points) on 4 vCPUs (AMD EPYC), summing to 60 min.", "r²SCAN DFPT permittivity and Born charges with their ground state (4 atoms, 196 k-points, further k-points of its own for the field's response): 26 s on 4 vCPUs (AMD EPYC).", "phonopy, phonon spectrum and thermal properties from given force constants (4 atoms): 2 s on 4 vCPUs (Intel Xeon).", "phonopy, phonon density of states from given force constants (4 atoms): 2 s on 4 vCPUs (Intel Xeon).", "phonopy, phonon dispersion from given force constants (4 atoms): 1 s on 4 vCPUs (Intel Xeon).", "Together these used 4.0 vCPU-hours."]}}